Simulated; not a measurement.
{"formula": "C12H10ClNO2Ru", "space_group": "P-1", "property": "effective masses", "method": {"name": "r²SCAN+rVV10 without spin–orbit coupling or phonons, as the bare bands' conductivity masses, averaged over each edge's carriers at 300 K", "program": "The DFT code and BoltzTraP2 26.3.1"}, "notes": ["A carrier's mass is the harmonic mean over directions.", "The distance to the next band is the least at one k-point, among the states within 0.1 eV of the edge.", "A density-of-states mass gives the effective density of states at 300 K, and can lie under the conductivity mass where a band isn't parabolic.", "Values are capped at 50 mₑ. A heavier mass is only rough, and the interpolation's noise can make it far too light.", "Coordinates of k are in the reciprocal axes of the conventional cell.", "The remaining notes are on the crystal's structure and ground state.", "In a crystal of molecules, the gap in r²SCAN+rVV10 was typically 35 to 45% narrower than by G₀W₀ in our tests."], "structure": {"cell": {"a": 6.258, "b": 8.568, "c": 10.73, "alpha": 75.02, "beta": 76.97, "gamma": 78.79}, "sites": [["N", "2i", 0.2239, 0.2552, 0.3631], ["H", "2i", 0.0595, 0.7738, 0.0225], ["H", "2i", 0.0188, 0.9704, 0.1556], ["H", "2i", 0.2181, 0.0076, 0.4377], ["H", "2i", 0.2116, 0.4184, 0.8924], ["H", "2i", 0.2788, 0.0105, 0.6545], ["H", "2i", 0.2807, 0.5314, 0.5207], ["H", "2i", 0.3148, 0.2803, 0.7007], ["H", "2i", 0.3613, 0.9176, 0.2411], ["H", "2i", 0.3639, 0.8779, 0.8424], ["H", "2i", 0.437, 0.6343, 0.0174], ["Ru", "2i", 0.1714, 0.267, 0.1765], ["C", "2i", 0.0978, 0.1945, 0.0106], ["C", "2i", 0.1402, 0.0525, 0.1116], ["C", "2i", 0.215, 0.543, 0.275], ["C", "2i", 0.236, 0.1205, 0.4594], ["C", "2i", 0.2403, 0.3989, 0.3866], ["C", "2i", 0.27, 0.1247, 0.5817], ["C", "2i", 0.2518, 0.305, 0.9618], ["C", "2i", 0.2724, 0.4121, 0.5067], ["C", "2i", 0.2893, 0.2723, 0.6061], ["C", "2i", 0.3371, 0.0228, 0.1617], ["C", "2i", 0.4504, 0.2758, 0.014], ["C", "2i", 0.4935, 0.1351, 0.1124], ["O", "2i", 0.1702, 0.5095, 0.1736], ["O", "2i", 0.2334, 0.6804, 0.2821], ["Cl", "2i", 0.2153, 0.692, 0.7226]], "relaxed_in": "r²SCAN+rVV10", "starting_structure": "a measured one from the Crystallography Open Database"}, "values": {"electron_mass_mₑ": 5.6, "electron_masses_by_direction_mₑ": {"at 15° from [10−1]": 4.0, "at 15° from [1−11]": 5.3, "at 13° from [110]": 9.6}, "electron_density_of_states_mass_mₑ": 4.8, "effective_density_of_conduction_states_at_300_K_per_cm3": 2.7e+20, "conduction_bottom_at": "zone-boundary point k = (0, 0.5, 0)", "distance_to_the_next_conduction_band_eV": 0.06, "hole_mass_mₑ": 26, "hole_masses_by_direction_mₑ": {"at 3° from a": 12, "at 12° from [1−1−1]": 40, "at 21° from [01−1]": "over 50"}, "hole_density_of_states_mass_mₑ": 15, "effective_density_of_valence_states_at_300_K_per_cm3": 1.5e+21, "valence_top_at": "zone-boundary point k = (0.5, 0.5, 0.5)", "distance_to_the_next_valence_band_eV": 0.0}, "ground_state": {"method": "r²SCAN+rVV10", "program": "dft", "energy_above_hull_meV_per_atom": 227, "magnetic_order": "none"}, "notes_on_the_results": {"notes": ["Holes, whose edge lies at the zone-boundary point k = (0.5, 0.5, 0.5): 12.3 mₑ at 3° from a, 40.2 at 12° from [1−1−1] and 99 at 21° from [01−1], with a harmonic mean of 25.8. Their density-of-states mass, with all bands and valleys, is 15.2 mₑ. At the edge's own wavevector, the next band lies 0.05 eV lower. Among the states within 0.1 eV of the edge, that vertical distance falls to zero."], "on_the_method": {"known_error": "We have no test on crystals of molecules or on bands as narrow as its electrons' and holes', whose masses depend strongly on the functional, and whose real carriers often hop as small polarons."}}, "run_times": {"this_property": ["r²SCAN+rVV10 single point with band energies, 6 runs (54 atoms, 24 k-points): from 9 s (bands at 1 k-point) to 61 s (bands at 320 k-points) on 16 vCPUs, summing to 3.5 min.", "BoltzTraP2, band interpolation and Boltzmann transport (54 atoms, 8 bands, 558 irreducible k-points): 6 s on 4 vCPUs (AMD EPYC).", "Together these used 57 vCPU-minutes."]}}